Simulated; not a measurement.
{"formula": "YHIBr", "space_group": "R3m", "property": "refractive index and optical absorption", "method": {"name": "r²SCAN+rVV10 by independent particles, moved to HSE06's gap, without excitons, local fields, phonons or spin–orbit coupling", "program": "dft", "known_error": "In our tests on 54 crystals with direct gaps over 1.2 eV, it missed the refractive index measured below the gap by 3% on average, while Abbe numbers were about a quarter too high, and absorption near the edge was often only half the measured."}, "notes": ["Local fields would lower the index and the absorption most for light polarised perpendicular to its layers. In our tests on four layered semiconductors, that index less the one within the layers was 0.2 to 0.6 too high, so a large birefringence may be half the real one, and a small one many times too small or of the wrong sign. If p, d or f levels of I form a band edge, spin–orbit coupling mixes them, which can brighten a weak or forbidden transition, though not one that parity forbids.", "The onsets rest on HSE06's gap, which is too narrow in such halides, and leave out excitons, which lower a real edge and so take back part of that error. In our tests on five, that gap lay from 1.5 eV under the measured edge of absorption to 0.3 above it.", "Coordinates of k are in the reciprocal axes of the conventional cell.", "The remaining notes are on the crystal's structure and ground state.", "The gap of a halide in r²SCAN+rVV10 is typically 25 to 35% too narrow, by our tests.", "With spin–orbit coupling a gap in r²SCAN+rVV10 is usually too narrow, so it needn't be nearer the real one than the gap without."], "caution": "Some of these results are doubtful; see the notes after them.", "structure": {"cell": {"a": 3.905, "c": 22.11}, "sites": [["Y", "3a", 0, 0, 0], ["H", "3a", 0, 0, 0.3347], ["I", "3a", 0, 0, 0.7635], ["Br", "3a", 0, 0, 0.5818]], "relaxed_in": "r²SCAN+rVV10", "starting_structure": "a calculated one from the Alexandria database"}, "values": {"refractive_index_at_long_wavelengths": 2.2, "electronic_permittivity": 4.85, "refractive_index_at_589_nm": 2.29, "refractive_index_at_589_nm_by_polarisation": {"across c": 2.31, "along c": 2.25}, "birefringence_at_long_wavelengths": 0.05, "birefringence_at_589_nm": 0.066, "abbe_number": 19, "onset_of_direct_absorption_at_1_per_μm_eV": 4.27, "onset_above_band_gap_eV": 0.25, "onset_of_direct_absorption_at_10_per_μm_eV": 4.34, "direct_absorption_at_589_nm_per_μm": 0, "efficiency_of_an_ideal_solar_cell_0.5_μm_thick_by_direct_absorption_percent": 0.0}, "ground_state": {"method": "r²SCAN+rVV10", "program": "dft", "energy_above_hull_meV_per_atom": 7, "magnetic_order": "none"}, "notes_on_the_results": {"notes": ["Every transition is moved up by 0.51 eV, which makes the least direct gap 4.27 eV, as in HSE06. The band gap in HSE06 is 4.03 eV, and without phonons nothing is absorbed between the two.", "The transition across r²SCAN+rVV10's least direct gap, at a point near k = (0.03, 0.03, 1.5), is weak: its Kane energy 2|p|²/m is 0.47 eV, as a mean over polarisations (0.62 across c and 0.16 along c). The first transition at that point whose mean Kane energy is 1 eV or more lies 0.07 eV higher. But absorption is strong just above that gap, so the transition across the least direct gap doesn't describe the edge.", "The polarisations' onsets lie close together: their spread, from where one reaches 1 per μm to where all do, is 0.04 eV.", "Up to 11 eV, the mean ε₂, smoothed by 0.1 eV, has peaks of 9.2 at 6.3 eV and 8.3 at 7.0 eV.", "Spin–orbit coupling, which is left out, narrows the least direct gap by 0.27 eV, and may move the onsets by as much."]}, "run_times": {"this_property": ["HSE06 single point with band energies (4 atoms, 50 k-points, bands at 4 k-points): 9 s on 16 vCPUs (AMD EPYC).", "r²SCAN+rVV10 single point with independent-particle optics (4 atoms, 196 k-points, 42 bands, k·p interpolation between the k-points): 22 s on 4 vCPUs (Intel Xeon).", "r²SCAN+rVV10 single point with independent-particle optics (4 atoms, 196 k-points, 1 k-point for the optics, 15 empty bands): 18 s on 4 vCPUs (Intel Xeon).", "Together these used 5.1 vCPU-minutes."]}}